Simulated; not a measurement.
{"formula": "BaPb2S3", "space_group": "Immm", "property": "spin–orbit splittings at the band edges", "method": {"name": "r²SCAN with spin–orbit coupling", "program": "dft", "known_error": "In our tests on 11 semiconductors with no atom heavier than tellurium, r²SCAN's split-off energies were typically 5% under the measured ones (in Carrier and Wei, arXiv:cond-mat/0403409), while its gaps are usually too narrow, and its spin splittings have had only one test against measurement (Sakano et al., arXiv:1205.3005)."}, "notes": ["The bands, and so the gap, were made self-consistent with spin–orbit coupling, with no atom moved.", "The crystal has an inversion, which with time reversal keeps every level twofold, so no band's spins are split.", "Coordinates of k are in the reciprocal axes of the conventional cell.", "The remaining notes are on the crystal's structure and ground state.", "Without spin–orbit coupling, the gap in r²SCAN+rVV10 of a compound of Pb, Bi or Po can be far wider than the real one, as it is in PbTe and Bi₂Te₃.", "With spin–orbit coupling a gap in r²SCAN+rVV10 is usually too narrow, so it needn't be nearer the real one than the gap without."], "values": {"r²SCAN_gap_without_the_coupling_eV": 1.9, "r²SCAN_gap_with_the_coupling_eV": 1.21, "valence_top_at": "zone-boundary point k = (0.5, 0.5, 0.5)", "conduction_bottom_at": "near k = (0, 0.58, 0)", "valence_spin_splitting_meV": 0, "valence_spin_splitting_coefficient_α_eV_Å": 0, "conduction_spin_splitting_meV": 0, "conduction_spin_splitting_coefficient_α_eV_Å": 0}, "structure": {"cell": {"a": 4.299, "b": 6.104, "c": 12.947}, "sites": [["Ba", "2a", 0, 0, 0], ["Pb", "4i", 0, 0, 0.3332], ["S", "2d", 0.5, 0, 0.5], ["S", "4j", 0.5, 0, 0.176]], "relaxed_in": "r²SCAN+rVV10", "starting_structure": "a calculated one from the Alexandria database"}, "ground_state": {"method": "r²SCAN+rVV10", "program": "dft", "energy_above_hull_meV_per_atom": 10, "magnetic_order": "none"}, "notes_on_the_results": {"notes": ["Without the coupling, neither edge is a threefold level that lies clear of the other bands, so no split-off energy is given."]}, "run_times": {"this_property": ["r²SCAN single point, 2 runs (6 atoms): 7 s (72 k-points) and 14 s (240 k-points) on 4 vCPUs (Intel Xeon).", "r²SCAN single point with band energies, 3 runs (6 atoms, 72 k-points): from 8 s (bands at 31 k-points) to 19 s (bands at 46 k-points) on 4 vCPUs (Intel Xeon), summing to 45 s.", "r²SCAN+SOC single point with band energies (6 atoms, 72 k-points, with a search for the band edges over many further k-points): 15 s on 16 vCPUs (Intel Xeon).", "Together these used 8.4 vCPU-minutes."]}}